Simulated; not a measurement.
{"formula": "Cu3MoS4", "space_group": "P-43m", "property": "electric field gradients and quadrupole couplings", "method": {"name": "r²SCAN", "program": "dft", "known_error": "In our tests on 74 crystals, none a known magnet or with a U, 83 quadrupole couplings lay typically 10% from the measured ones, but small ones can be far off, and in four salts with nearly degenerate d orbitals Fe's Mössbauer splittings were mostly 1.6 to 3 times too large."}, "notes": ["The gradients are for atoms at rest. Vzz is the tensor's principal value of largest size. A coupling is the size of eQVzz/h, for the isotope's tabulated quadrupole moment Q (Stone, IAEA, INDC(NDS)-0833, 2021).", "The gradients are those of the magnetic state, whose order, uneven filling of the orbitals or slight distortion can give a site a gradient or an asymmetry that the structure's symmetry forbids. Where it makes a site's atoms differ, the largest is given. An NQR line leaves out the hyperfine field of that order, which would split it.", "The remaining notes are on the crystal's structure and ground state.", "r²SCAN can give a metal moments that are too large, or that the real one lacks, and can choose the wrong order."], "caution": "Some of these results are doubtful; see the notes after them.", "values": {"sites": {"Cu": {"Vzz_1e21_V_per_m2": -2.19, "asymmetry": 0.0, "Vzz_axis": "along ⟨100⟩", "isotope": "63Cu", "quadrupole_coupling_size_MHz": 11.6, "highest_NQR_line_MHz": 5.82}, "Mo": {"Vzz_1e21_V_per_m2": 0.0}, "S": {"Vzz_1e21_V_per_m2": -0.76, "asymmetry": 0.0, "isotope": "33S", "quadrupole_coupling_size_MHz": 1.27, "highest_NQR_line_MHz": 0.636}}}, "structure": {"cell": {"a": 5.452}, "sites": [["Cu", "3c", 0, 0.5, 0.5], ["Mo", "1b", 0.5, 0.5, 0.5], ["S", "4e", 0.2584, 0.2584, 0.2584]], "relaxed_in": "r²SCAN", "starting_structure": "a calculated one, made by putting other elements into a structure from the Materials Project or the Crystallography Open Database and relaxing it with the learned potential PET-OMat"}, "ground_state": {"method": "r²SCAN", "program": "dft", "energy_above_hull_meV_per_atom": 83, "magnetic_order": "ferromagnetic"}, "notes_on_the_results": {"notes": ["Among the atoms of Cu, Vzz lies along 3 different directions.", "By Löwdin's projections, Cu's d orbitals hold 9.72 electrons, and dxy + dx²−y² − (dxz + dyz)/2 − dz² is +0.02, with z along the axis of Vzz. These counts move charge from anions to cations, so they compare only between sites with like neighbours, and to about 0.03 electron. A positive imbalance makes Vzz more positive, but uneven p orbitals, which aren't counted, often outweigh it.", "At S, a coarser mesh of k-points may change the gradient by up to a quarter, or by 0.04 × 10²¹ V/m² where it is small.", "The remaining notes are on the crystal's structure and ground state.", "The Mo ions lie on a symmetry axis and, by a rough count from the net moment, may have their d level partly filled. Uniform strains that split it led to no clearly lower state, but no run started from a Jahn–Teller distortion that alternates from ion to ion. So r²SCAN could have missed a gap that needs such a distortion, or an order of the orbitals or charges."]}, "run_times": {"this_property": ["r²SCAN single point with electric field gradients (8 atoms, 2,916 k-points, spin-polarised): 36 s on 16 vCPUs (AMD EPYC).", "r²SCAN single point with electric field gradients (8 atoms, 1,372 k-points, spin-polarised): 64 s on 4 vCPUs (AMD EPYC).", "r²SCAN single point (8 atoms, 1,024 k-points, spin-polarised): 74 s on 4 vCPUs (AMD EPYC).", "Together these used 19 vCPU-minutes."]}}